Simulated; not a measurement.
{"material": "amorphous Ge₄₇Sb₁₉Se₃₄", "nominal_atomic_percent": {"Ge": 47.0, "Sb": 19.0, "Se": 34.0}, "how_its_cells_were_made": "A learned potential (a NEP) cooled 6 melts of about 100 atoms (starting temperature 1200 K) at 0.7 K/ps, under 0.3 GPa, and another, PET-MAD, annealed them. VASP, in r²SCAN+rVV10 without spin, then relaxed each glass's atoms and volume at 0 K. The melts were cooled under a load, which was chosen to bring six trial glasses near their measured densities. So fast a quench leaves more disorder than a real glass has, and the composition may really crystallise or unmix.", "cells": 6, "density": {"method": "The volume that VASP's r²SCAN+rVV10 gave after the learned potential's quench.", "known_error": "It was about 4% under the measured density in 32 chalcogenide glasses and films.", "g_per_cm3": 5.14}, "thermal_conductivity": {"method": "Calculated by the harmonic theory of Allen and Feldman, in r²SCAN+rVV10 without spin, by our plane-wave PAW DFT code. That relaxed each cell's atoms again at its volume, to 0.003 eV/Å, and found its force constants by perturbation theory, at 300 eV and Γ. They were interpolated to 4×4×4 wavevectors, with the long-ranged forces of the Born charges. Those forces are left out in cells 1, 3, 4 and 5, and the levels there are smeared by 0.05 eV. A mode's diffusivity sums its couplings to the others by the heat flux, and we gave that sum's delta function a Gaussian's standard deviation of 0.4 to 0.44 meV, which is four spacings of the lower half of the modes. The modes have Bose–Einstein statistics, and the structure is frozen at every temperature. Anharmonicity, the long free paths of sound waves, any electrons' heat and a film's interfaces are left out.", "known_error": "It usually reads low, and it failed its check on changes. For about 35 chalcogenide glasses and films at room temperature, it gave a median of about 0.75 of the measured value, and 0.6 to 1.15 for eight in ten. Most bulk selenides read about 0.7, as did Ge₂Sb₂Te₅, the best-measured film, while one laboratory's films and two Te-rich glasses mostly read high. It followed the changes among bulk Ge–Ga–Se glasses, but among like tellurides it did worse than assuming none. Other temperatures are unchecked, and many such glasses soften or crystallise below 600 K.", "numerical_tests": "In tests on about ten chalcogenide cells, another k-point moved the value at 300 K by up to 4%, and the recommended 500 eV by about 1% at most. Leaving out the Born charges' forces lowered it by 2 to 6%. VASP's force constants, with our own sum, gave 7% more in one cell. Twice the atoms moved GeSe₂'s by −1 ± 3%.", "at_300_k_w_per_m_k": 0.191, "its_standard_error_over_the_cells": 0.005, "by_cell_at_300_k_w_per_m_k": {"1": 0.173, "2": 0.184, "3": 0.199, "4": 0.191, "5": 0.201, "6": 0.2}, "thermal_diffusivity_at_300_k_mm2_per_s": 0.132, "by_temperature_w_per_m_k": {"100 K": 0.171, "150 K": 0.183, "200 K": 0.188, "250 K": 0.19, "300 K": 0.191, "400 K": 0.193, "500 K": 0.193, "600 K": 0.194}, "notes_on_the_results": {"cautions": ["Cell 1: Its response to a field was very uneven, or off by over 10% by the program's estimate, so it was run again without the field.", "Cell 5: Its response to a field was very uneven, or off by over 10% by the program's estimate, so it was run again without the field."]}}, "minimum_thermal_conductivity": {"method": "Cahill and Pohl's formula, for comparison, with the speeds of sound from Voigt's averages of VASP's r²SCAN+rVV10 elastic constants. For those a learned potential proposed how the ions follow a strain.", "known_error": "It reads high. For about 35 chalcogenides, the value at 300 K was a median 1.3 times the measured one, and 1.1 to 2.1 for eight in ten. Such cells' Young's moduli average about 14% under the measured ones, so the speeds are probably a little low.", "longitudinal_and_transverse_speeds_km_per_s": [3.01, 1.7], "at_300_k_w_per_m_k": 0.38, "at_high_temperature_w_per_m_k": 0.39}, "thermodynamics": {"method": "Our harmonic sums over the same r²SCAN+rVV10 modes of our DFT code, at constant volume.", "known_error": "They weren't checked against measurements. They leave out anharmonicity, expansion, the glass transition and the configurational entropy.", "heat_capacity_j_per_g_k": {"100 K": 0.209, "150 K": 0.248, "200 K": 0.267, "250 K": 0.277, "300 K": 0.283, "400 K": 0.289, "500 K": 0.291, "600 K": 0.293}, "vibrational_entropy_at_300_k_j_per_k_and_mole_of_atoms": 40.1, "zero_point_energy_mev_per_atom": 26.2}, "vibrations": {"method": "Our sums over the same harmonic r²SCAN+rVV10 modes and Allen–Feldman diffusivities of our DFT code, with the cells pooled. A participation ratio is 1 where all atoms share a mode's energy equally.", "known_error": "They weren't checked against measurements. In four cells of various glasses, VASP's wavenumbers agreed within about 5 cm⁻¹ (root mean square). So small a cell describes the lowest band poorly, and overstates a localised mode's participation ratio.", "columns": ["per cent of the modes", "their mean diffusivity in mm²/s", "per cent of the conductivity at 300 K", "their mean participation ratio at Γ", "per cent of the infrared intensity at Γ, by the Born charges of cells 2 and 6"], "by_wavenumber_per_cm": {"0 to 20": [0.8, 0.956, 6.4, 0.25, 0.0], "20 to 40": [6.0, 0.366, 17.4, 0.44, 1.9], "40 to 60": [10.7, 0.258, 22.0, 0.47, 3.9], "60 to 80": [12.6, 0.208, 20.6, 0.49, 5.5], "80 to 100": [10.8, 0.155, 13.1, 0.45, 6.6], "100 to 120": [7.2, 0.108, 6.1, 0.36, 4.5], "120 to 140": [5.2, 0.077, 3.1, 0.3, 4.4], "140 to 160": [5.7, 0.055, 2.4, 0.21, 7.4], "160 to 180": [6.3, 0.049, 2.3, 0.21, 9.2], "180 to 200": [6.2, 0.036, 1.7, 0.2, 10.3], "200 to 220": [7.1, 0.032, 1.7, 0.17, 12.4], "220 to 240": [6.6, 0.03, 1.4, 0.18, 14.8], "240 to 260": [6.5, 0.023, 1.1, 0.15, 9.1], "260 to 280": [5.3, 0.017, 0.6, 0.11, 5.7], "280 to 300": [2.8, 0.009, 0.2, 0.08, 4.1], "300 to 320": [0.2, 0.003, 0.0, 0.04, 0.3]}}, "run_times": ["r²SCAN+rVV10 relaxation, perturbation theory with a field and Allen–Feldman sums in our DFT code, 4 runs (97 to 103 atoms): 809 to 952 s each on 16 vCPUs (AMD EPYC).", "r²SCAN+rVV10 relaxation, perturbation theory and Allen–Feldman sums in our DFT code, 4 runs (97 to 103 atoms): 689 to 1,006 s each on 16 vCPUs (AMD EPYC)."]}